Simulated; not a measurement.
{"formula": "ScPdIn2", "space_group": "I4/mmm", "property": "optical response and colour of a metal", "method": {"name": "r²SCAN", "program": "dft", "known_error": "In our tests on 21 metals, its reflectance near 633 nm missed the measured one by 4 percentage points in the median, but by 19 to 28 in copper, TiN and AuAl₂, and in an earlier test by 38 in VN."}, "notes": ["The spectrum is that of independent particles, without local fields or spin–orbit coupling. The free electrons' damping isn't calculated, but taken as 0.1 eV. The transitions between bands are smeared by 0.1 eV, and their lifetimes, which would smooth peaks and dips, are left out.", "A reflectance is a flat surface's at normal incidence, and the colour is that of its mirror reflection in daylight. They and ε are means over polarisations. The film is free-standing and has that mean ε, and the sunlight is AM1.5G. The sphere is far smaller than the wavelength, and a value for a range is a mean over photon energy.", "The lowest plasmon is taken as the first energy at which ε₁ rises through zero with an ε₂ under 2, or under 5 if that zero is sharp. The strongest peak of energy loss can lie far higher. Over 8 eV ε₁ often grazes zero, so the plasmon can be many eV wide, and another zero could have counted. Its energy hasn't been tested against measurement."], "structure": {"cell": {"a": 4.517, "c": 15.84}, "sites": [["Sc", "4e", 0, 0, 0.1372], ["Pd", "4d", 0, 0.5, 0.25], ["In", "4c", 0, 0.5, 0], ["In", "4e", 0, 0, 0.3515]], "relaxed_in": "r²SCAN", "starting_structure": "a calculated one from the Alexandria database"}, "values": {"unscreened_plasma_energy_of_free_electrons_eV": 4.71, "least_unscreened_plasma_energy_over_polarisations_eV": 4.66, "polarisation_of_plasmon_and_onset": "none, as they are those of the mean ε", "lowest_plasmon_eV": 11.68, "interband_onset_eV": null, "reflectance_percent": {"450 nm": 53, "550 nm": 58, "633 nm": 63, "650 nm": 63}, "permittivity_at_633_nm": {"ε1": -8.3, "ε2": 20}, "interband_ε2": {"0.5 eV": 75, "0.75 eV": 48, "1 eV": 37, "1.25 eV": 36, "1.5 eV": 29, "2 eV": 19, "3 eV": 14, "5 eV": 6.6}, "plasmonic_quality_−ε1/ε2_at_633_nm": 0.42, "colour_CIELAB": {"L*": 81, "a*": 1, "b*": 5, "C*": 5}, "sunlight_absorbed_by_an_opaque_piece_percent": 36, "daylight_through_a_10_nm_film_percent": 25, "width_of_hyperbolic_range_eV": 0.0, "absorption_of_a_small_sphere_in_water_um2_per_um3": {"400 to 700 nm": 16, "700 to 1350 nm": 4.4}, "mean_interband_ε2_from_800_to_2500_nm": 42}, "ground_state": {"method": "r²SCAN", "program": "dft", "energy_above_hull_meV_per_atom": 55, "magnetic_order": "none"}, "notes_on_the_results": {"notes": ["The free electrons' plasma energy is 4.71 eV (4.7 across c and 4.8 along c). With the transitions between bands, the lowest plasmon lies at 11.68 eV, where the mean ε₁ rises through zero and ε₂, with the free electrons' part, is 0.73.", "The mean ε₂ of the transitions between bands is already over 1 at 0.3 eV, the lowest energy that is looked at, so no onset is given. A clear window, in which it stays under 1 just above the plasmon, is looked for only where the plasmon lies under 5 eV.", "At 633 nm, depending on the polarisation, it reflects 65% across c and 58% along c, a contrast of 7 points.", "The absorption of a small sphere of it in water has no strong, clear peak between 0.5 and 5 eV, but rises to 79 μm² per μm³ by 5 eV. The sphere's plasmon needs ε₁ near −3.5 and a small ε₂.", "The remaining notes are on the crystal's structure and ground state.", "The crystal lies 55 meV per atom above another structure of this formula, one built by analogy with a form of TbPdIn₂, in space group I4mm."]}, "run_times": {"this_property": ["r²SCAN single point with independent-particle optics (8 atoms, 400 k-points, 200-point k-mesh for the optics, 124 bands, k·p interpolation between the k-points): 94 s on 4 vCPUs (Intel Xeon)."]}}